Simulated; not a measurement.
{"formula": "Pt2RhGe", "space_group": "P4/mmm", "property": "optical response and colour of a metal", "method": {"name": "r²SCAN", "program": "dft", "known_error": "In our tests on 21 metals, its reflectance near 633 nm missed the measured one by 4 percentage points in the median, but by 19 to 28 in copper, TiN and AuAl₂, and in an earlier test by 38 in VN."}, "notes": ["The spectrum is that of independent particles, without local fields or spin–orbit coupling. The free electrons' damping isn't calculated, but taken as 0.1 eV. The transitions between bands are smeared by 0.1 eV, and their lifetimes, which would smooth peaks and dips, are left out.", "A reflectance is a flat surface's at normal incidence, and the colour is that of its mirror reflection in daylight. They and ε are means over polarisations. The film is free-standing and has that mean ε, and the sunlight is AM1.5G. The sphere is far smaller than the wavelength, and a value for a range is a mean over photon energy.", "The lowest plasmon is taken as the first energy at which ε₁ rises through zero with an ε₂ under 2, or under 5 if that zero is sharp. The strongest peak of energy loss can lie far higher. Over 8 eV ε₁ often grazes zero, so the plasmon can be many eV wide, and another zero could have counted. Its energy hasn't been tested against measurement."], "structure": {"cell": {"a": 3.852, "c": 3.954}, "sites": [["Pt", "2e", 0, 0.5, 0.5], ["Rh", "1a", 0, 0, 0], ["Ge", "1c", 0.5, 0.5, 0]], "relaxed_in": "r²SCAN", "starting_structure": "a calculated one from the Alexandria database"}, "values": {"unscreened_plasma_energy_of_free_electrons_eV": 3.65, "least_unscreened_plasma_energy_over_polarisations_eV": 3.53, "polarisation_of_plasmon_and_onset": "none, as they are those of the mean ε", "lowest_plasmon_eV": 20.9, "interband_onset_eV": null, "reflectance_percent": {"450 nm": 62, "550 nm": 65, "633 nm": 62, "650 nm": 61}, "permittivity_at_633_nm": {"ε1": 21, "ε2": 46}, "interband_ε2": {"0.5 eV": 4.1, "0.75 eV": 17, "1 eV": 23, "1.25 eV": 23, "1.5 eV": 31, "2 eV": 47, "3 eV": 26, "5 eV": 8.2}, "colour_CIELAB": {"L*": 84, "a*": -2, "b*": 2, "C*": 3}, "sunlight_absorbed_by_an_opaque_piece_percent": 41, "daylight_through_a_10_nm_film_percent": 9, "width_of_hyperbolic_range_eV": 0.0, "absorption_of_a_small_sphere_in_water_um2_per_um3": {"400 to 700 nm": 7.3, "700 to 1350 nm": 2.2}, "mean_interband_ε2_from_800_to_2500_nm": 20}, "ground_state": {"method": "r²SCAN", "program": "dft", "energy_above_hull_meV_per_atom": 102, "magnetic_order": "none"}, "notes_on_the_results": {"notes": ["The free electrons' plasma energy is 3.65 eV (3.5 across c and 3.9 along c). The mean ε₁ first rises through zero at 0.52 eV, but with an ε₂ of 14 that is too damped to count as a plasmon. The lowest zero that is sharp, or has little loss, is the plasmon at 20.90 eV.", "Up to 8 eV, the mean ε₂ of the transitions between bands has local peaks of 47 at 2.1 eV and 8.6 at 6.6 eV. It is already over 1 at 0.3 eV, the lowest energy that is looked at, so no onset is given. A clear window, in which it stays under 1 just above the plasmon, is looked for only where the plasmon lies under 5 eV.", "At 633 nm, by axis, ε is 20 + 57i across c and 22 + 26i along c. Depending on the polarisation, it reflects 66% across c and 53% along c, a contrast of 12 points by the unrounded values.", "The absorption of a small sphere of it in water has no strong, clear peak between 0.5 and 5 eV, but rises to 63 μm² per μm³ by 5 eV. The sphere's plasmon needs ε₁ near −3.5 and a small ε₂.", "From 2.16 eV to 3.04 eV, ε₁ is negative for one polarisation and positive for another, and that is the widest of several such stretches. But to count as hyperbolic it has to be larger in size than ε₂ in both, and no such range is 0.05 eV wide. Within that stretch it comes nearest at 2.53 eV, where ε is −7.3 + 32i across c and 8.8 + 37i along c.", "The remaining notes are on the crystal's structure and ground state.", "Another structure of this formula, one from OQMD in space group Fmmm, lies 66 meV per atom below the crystal."]}, "run_times": {"this_property": ["r²SCAN single point with independent-particle optics (4 atoms, 972 k-points, 486-point k-mesh for the optics, 68 bands, k·p interpolation between the k-points): 46 s on 4 vCPUs (Intel Xeon)."]}}